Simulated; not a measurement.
{"formula": "MgCr2O4", "space_group": "Cmcm", "property": "relaxed structure and ground state", "method": {"name": "r²SCAN", "program": "VASP 6.6.1", "in_general": "The crystal is relaxed with density functional theory in VASP, a plane-wave PAW code, using r²SCAN, a meta-GGA functional, with spin. DFT starts from a learned potential's guess (PET-MAD or PET-OMat) where that lies near the starting structure, and from the starting structure too where the guess goes far. A few collinear magnetic orders are tried wherever a moment survives, and the relaxation keeps the starting symmetry unless such an order lowers it. All this is at 0 K, for perfectly ordered crystals, without zero-point energy, spin–orbit coupling, a Hubbard U or long-range dispersion forces. VASP gives the energies, forces and stresses, and our own optimiser moves the atoms and the cell, with the stress corrected for the finite cutoff."}, "caution": "Some of these results are doubtful; see the notes after them.", "structure": {"cell": {"a": 2.841, "b": 9.485, "c": 9.669}, "sites": [["Mg", "4c", 0, 0.1131, 0.25], ["Cr", "8f", 0, 0.3677, 0.0714], ["O", "4a", 0, 0, 0], ["O", "4c", 0, 0.4621, 0.25], ["O", "8f", 0, 0.2718, 0.6144]], "relaxed_in": "r²SCAN", "starting_structure": "a calculated one from the Materials Project", "before_relaxation": {"space_group": "Cmcm", "cell": {"a": 2.926, "b": 9.672, "c": 9.829}, "sites": [["Mg", "4c", 0, 0.1092, 0.25], ["Cr", "8f", 0, 0.3668, 0.0717], ["O", "4a", 0, 0, 0], ["O", "4c", 0, 0.4633, 0.25], ["O", "8f", 0, 0.2703, 0.6136]]}}, "values": {"volume_Å3_per_atom": 9.3, "density_g_per_cm3": 4.9, "formation_energy_eV_per_atom": -2.563, "cohesive_energy_eV_per_atom": 5.4, "band_gap_eV": 2.14, "least_direct_gap_eV": 2.29, "magnetic_order": "antiferromagnetic", "net_spin_moment_μB_per_formula_unit": 0.0, "largest_atomic_spin_moment_μB": 2.34}, "notes_on_the_results": {"notes": ["Relaxed MgCr₂O₄: space group Cmcm, 14 atoms in the primitive cell, 9.30 Å³ per atom, 4.90 g/cm³", "Neighbours: Mg has 8 O (2 at 2.02, 4 at 2.22 and 2 at 2.64 Å). Cr has 6 O at 1.95 to 2.02 Å [CrO₆ octahedron, angles 83 to 97°]. O1 has 4 Cr at 2.02 Å and 2 Mg at 2.64 Å. O2 has 2 Cr at 1.95 Å and 2 Mg at 2.02 Å. O3 has 3 Cr (2 at 1.99 and 1 at 2.01 Å) and 2 Mg at 2.22 Å. The shortest Mg–Mg distance is 2.84 Å, Cr–Cr 2.84 Å and Mg–Cr 2.97 Å.", "Formation energy: −2.563 eV per atom, from hcp Mg (space group P6_3/mmc), antiferromagnetic bcc Cr (space group Im-3m) and O₂ molecules.", "Magnetism: antiferromagnetic, with no net moment. Spins are opposed in all of the Cr–Cr pairs at 2.84 Å and in all at 2.86 Å. The pairs that O bridges at over 140° are Cr–O–Cr at 4.03 Å (180°), all parallel. The moments within atomic spheres, whose radii are about 0.4 of each atom's shortest bond and so grow with it, are Cr ±2.34, O2 ±0.04 μB.", "This is the lowest state found from 14 collinear starts. On the structure relaxed from parallel spins, rougher runs with fewer k-points give the states these energies in meV per Cr, by the share of Cr–Cr pairs that are opposed: this order (all at 2.87 Å, all at 2.89 Å, none at 3.44 Å and none at 4.07 Å), −73; all at 2.87 Å, none at 2.89 Å, none at 3.44 Å and all at 4.07 Å, −70; all at 2.87 Å, all at 2.89 Å, all at 3.44 Å and none at 4.07 Å, −70; all at 2.87 Å, none at 2.89 Å, all at 3.44 Å and all at 4.07 Å, −67; parallel, 0. With each relaxed and with the full k-points, this state lies 82 meV per Cr below parallel spins. The list leaves out further states, from −44 up.", "This order shifts atoms by up to 0.01 Å, which is averaged out in the structure above.", "Band gap (r²SCAN): 2.14 eV, indirect. The least direct gap is 2.29 eV. That is in the zone of the magnetic cell, which is twice as large as the crystal's primitive cell and folds its bands."]}, "run_times": {"this_calculation": ["VASP, r²SCAN single point, 17 runs (light settings): from 75 s (14 atoms, 40 k-points) to 16 min (28 atoms, 24 k-points, spin-polarised) on 4 vCPUs, summing to 2.0 h.", "VASP, r²SCAN single point, 2 runs (spin-polarised): 7.1 min (14 atoms, 225 k-points) and 19 min (28 atoms, 90 k-points) on 16 vCPUs (AMD EPYC).", "The learned potential PET-OMat, finite-difference Hessian to precondition DFT's relaxation, 2 runs: 13 s (14 atoms) and 16 s (28 atoms) on 4 vCPUs (AMD EPYC).", "VASP, r²SCAN relaxation, 2 runs (spin-polarised): 7.9 min (14 atoms, 48 k-points, 2 steps) and 9.8 min (28 atoms, 18 k-points, 3 steps) on 16 vCPUs.", "VASP, r²SCAN single point with band energies (28 atoms, 90 k-points, bands at 152 k-points, spin-polarised): 25 min on 32 vCPUs (Intel Xeon).", "Together these used 33 vCPU-hours."]}}